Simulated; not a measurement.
{"series": "The ions of WCpₙH2, in the gas", "what_changes": "the number of Cp ligands, n", "about": "These values are gathered from the members' own records, and the series may have further members that aren't given here. A pair of members is compared in the methods that have both. The methods disagree on it if two put it in opposite orders, each by more than any stated margin, and it's otherwise too close to tell if one is within that margin. Signs are counted likewise. A percentage is null where the mean size is within the margin. Agreement between methods doesn't show that they're right.", "quantities": [{"quantity": "the vertical ionisation energy, in eV", "methods_and_checks": ["Single points in PySCF, in a triple-zeta basis with diffuse functions (quadruple zeta for CCSD(T)), on ωB97X-D3(BJ) structures, with a shared spin–orbit shift and, unless the value is vertical, zero-point energy. A member may never have been made. The check that follows covers only the members that are marked as within it. On 24 measured vertical ionisation energies of transition metals' compounds (d⁰ and d¹⁰ halides and oxides, metallocenes and two carbonyls), ωB97M-V is off by a mean of 0.22 eV (2.3%), which passes the limit of 5% that was set beforehand, as do its trends."], "members": [{"member": "WH2", "ωB97M-V": 8.28, "PBE0-D3(BJ)": 8.41, "r²SCAN-D4": 8.47, "B2GP-PLYP-D3(BJ)": 8.25, "CCSD(T)": 8.28}, {"member": "WCpH2", "note": "The methods disagree on the spin of WCpH2: the doublet is lower in B2GP-PLYP-D3(BJ), by up to 0.05 eV. The relaxed WCpH2 is taken as the quartet in every method. ", "ωB97M-V": 7.41, "PBE0-D3(BJ)": 7.41, "r²SCAN-D4": 7.4, "B2GP-PLYP-D3(BJ)": 7.35, "CCSD(T)": 7.45}, {"member": "WCp2H2", "ωB97M-V": 6.17, "PBE0-D3(BJ)": 6.19, "r²SCAN-D4": 6.22, "B2GP-PLYP-D3(BJ)": 6.29}], "agreement": {"margin": 0.05, "all methods": {"on_each_member's_sign": {"agree": 3, "disagree": 0}, "on_each_pair's_order": {"agree": 3, "disagree": 0}}, "PBE0-D3(BJ) against ωB97M-V": {"on_each_member's_sign": {"agree": 3, "disagree": 0}, "on_each_pair's_order": {"agree": 3, "disagree": 0}, "mean_difference": 0.05, "mean_absolute_difference_as_percent_of_the_mean_size": 0.7, "mean_absolute_difference_in_changes_between_members_as_percent_of_their_mean_size": 6.2}, "r²SCAN-D4 against ωB97M-V": {"on_each_member's_sign": {"agree": 3, "disagree": 0}, "on_each_pair's_order": {"agree": 3, "disagree": 0}, "mean_difference": 0.0767, "mean_absolute_difference_as_percent_of_the_mean_size": 1.1, "mean_absolute_difference_in_changes_between_members_as_percent_of_their_mean_size": 9.5}, "B2GP-PLYP-D3(BJ) against ωB97M-V": {"on_each_member's_sign": {"agree": 3, "disagree": 0}, "on_each_pair's_order": {"agree": 3, "disagree": 0}, "mean_difference": 0.01, "mean_absolute_difference_as_percent_of_the_mean_size": 1.0, "mean_absolute_difference_in_changes_between_members_as_percent_of_their_mean_size": 8.5}, "CCSD(T) against ωB97M-V": {"on_each_member's_sign": {"agree": 2, "disagree": 0}, "on_each_pair's_order": {"agree": 1, "disagree": 0}, "mean_difference": 0.02, "mean_absolute_difference_as_percent_of_the_mean_size": 0.3, "mean_absolute_difference_in_changes_between_members_as_percent_of_their_mean_size": 4.6}}}, {"quantity": "the adiabatic ionisation energy, in eV", "methods_and_checks": ["Single points in PySCF, in a triple-zeta basis with diffuse functions (quadruple zeta for CCSD(T)), on ωB97X-D3(BJ) structures, with a shared spin–orbit shift and, unless the value is vertical, zero-point energy. A member may never have been made. Each ion has the lowest form that any start reached. Other isomers weren't searched for, and may lie lower. The check that follows covers only the members that are marked as within it. On 23 measured adiabatic ionisation energies of transition metals' compounds (small oxides, carbonyls, Cp compounds and three monofluorides), ωB97M-V is off by a mean of 0.22 eV (2.9%), which passes the limit of 5% that was set beforehand, as do its trends."], "members": [{"member": "WH2", "note": "WH2⁺ has 1 new H–H contact at a bonding distance (0.80 Å). So this value isn't comparable with an intact ion's.", "ωB97M-V": 8.31, "PBE0-D3(BJ)": 8.33, "r²SCAN-D4": 8.42, "B2GP-PLYP-D3(BJ)": 8.26, "CCSD(T)": 8.2}, {"member": "WCpH2", "note": "The methods disagree on the spin of WCpH2: the doublet is lower in B2GP-PLYP-D3(BJ), by up to 0.05 eV. The relaxed WCpH2 is taken as the quartet in every method. Its own record has more doubts.", "ωB97M-V": 6.87, "PBE0-D3(BJ)": 6.75, "r²SCAN-D4": 6.73, "B2GP-PLYP-D3(BJ)": 6.69, "CCSD(T)": 6.79}, {"member": "WCp2H2", "ωB97M-V": 6.03, "PBE0-D3(BJ)": 6.05, "r²SCAN-D4": 6.07, "B2GP-PLYP-D3(BJ)": 6.15}], "agreement": {"margin": 0.05, "all methods": {"on_each_member's_sign": {"agree": 3, "disagree": 0}, "on_each_pair's_order": {"agree": 3, "disagree": 0}}, "PBE0-D3(BJ) against ωB97M-V": {"on_each_member's_sign": {"agree": 3, "disagree": 0}, "on_each_pair's_order": {"agree": 3, "disagree": 0}, "mean_difference": -0.0267, "mean_absolute_difference_as_percent_of_the_mean_size": 0.8, "mean_absolute_difference_in_changes_between_members_as_percent_of_their_mean_size": 6.1}, "r²SCAN-D4 against ωB97M-V": {"on_each_member's_sign": {"agree": 3, "disagree": 0}, "on_each_pair's_order": {"agree": 3, "disagree": 0}, "mean_difference": 0.00333, "mean_absolute_difference_as_percent_of_the_mean_size": 1.4, "mean_absolute_difference_in_changes_between_members_as_percent_of_their_mean_size": 11.0}, "B2GP-PLYP-D3(BJ) against ωB97M-V": {"on_each_member's_sign": {"agree": 3, "disagree": 0}, "on_each_pair's_order": {"agree": 3, "disagree": 0}, "mean_difference": -0.0367, "mean_absolute_difference_as_percent_of_the_mean_size": 1.7, "mean_absolute_difference_in_changes_between_members_as_percent_of_their_mean_size": 13.2}, "CCSD(T) against ωB97M-V": {"on_each_member's_sign": {"agree": 2, "disagree": 0}, "on_each_pair's_order": {"agree": 1, "disagree": 0}, "mean_difference": -0.095, "mean_absolute_difference_as_percent_of_the_mean_size": 1.3, "mean_absolute_difference_in_changes_between_members_as_percent_of_their_mean_size": 2.1}}}, {"quantity": "the adiabatic electron affinity, in eV", "methods_and_checks": ["Single points in PySCF, in a triple-zeta basis with diffuse functions (quadruple zeta for CCSD(T)), on ωB97X-D3(BJ) structures, with a shared spin–orbit shift and, unless the value is vertical, zero-point energy. A member may never have been made. Each ion has the lowest form that any start reached. Other isomers weren't searched for, and may lie lower. The check that follows covers only the members that are marked as within it. On 36 measured adiabatic electron affinities of transition metals' compounds (mostly oxides and carbonyls, with only two halides), ωB97M-V is off by a mean of 0.20 eV (9.8%), which passes the limit of 12% that was set beforehand, as do its trends."], "members": [{"member": "WH2", "ωB97M-V": 0.74, "PBE0-D3(BJ)": 0.75, "r²SCAN-D4": 0.72, "B2GP-PLYP-D3(BJ)": 0.64, "CCSD(T)": 0.8}, {"member": "WCpH2", "note": "The methods disagree on the spin of WCpH2: the doublet is lower in B2GP-PLYP-D3(BJ), by up to 0.05 eV. The relaxed WCpH2 is taken as the quartet in every method. Its own record has more doubts.", "ωB97M-V": 0.81, "PBE0-D3(BJ)": 0.79, "r²SCAN-D4": 0.85, "B2GP-PLYP-D3(BJ)": 0.93, "CCSD(T)": 0.96}, {"member": "WCp2H2", "note": "In ωB97M-V the anion lies above the neutral and a free electron, so it's at best metastable.", "ωB97M-V": -0.77, "PBE0-D3(BJ)": -0.77, "r²SCAN-D4": -0.63, "B2GP-PLYP-D3(BJ)": -0.82}], "agreement": {"margin": 0.05, "all methods": {"on_each_member's_sign": {"agree": 3, "disagree": 0}, "on_each_pair's_order": {"agree": 2, "disagree": 0, "too_close_to_tell": 1}}, "PBE0-D3(BJ) against ωB97M-V": {"on_each_member's_sign": {"agree": 3, "disagree": 0}, "on_each_pair's_order": {"agree": 2, "disagree": 0, "too_close_to_tell": 1}, "mean_difference": -0.00333, "mean_absolute_difference_as_percent_of_the_mean_size": 1.3, "mean_absolute_difference_in_changes_between_members_as_percent_of_their_mean_size": 1.9}, "r²SCAN-D4 against ωB97M-V": {"on_each_member's_sign": {"agree": 3, "disagree": 0}, "on_each_pair's_order": {"agree": 3, "disagree": 0}, "mean_difference": 0.0533, "mean_absolute_difference_as_percent_of_the_mean_size": 8.6, "mean_absolute_difference_in_changes_between_members_as_percent_of_their_mean_size": 10.1}, "B2GP-PLYP-D3(BJ) against ωB97M-V": {"on_each_member's_sign": {"agree": 3, "disagree": 0}, "on_each_pair's_order": {"agree": 3, "disagree": 0}, "mean_difference": -0.01, "mean_absolute_difference_as_percent_of_the_mean_size": 11.6, "mean_absolute_difference_in_changes_between_members_as_percent_of_their_mean_size": 13.9}, "CCSD(T) against ωB97M-V": {"on_each_member's_sign": {"agree": 2, "disagree": 0}, "on_each_pair's_order": {"agree": 1, "disagree": 0}, "mean_difference": 0.105, "mean_absolute_difference_as_percent_of_the_mean_size": 13.5, "mean_absolute_difference_in_changes_between_members_as_percent_of_their_mean_size": 128.6}}}, {"quantity": "the peak of the total cross section for ionisation by electrons, in Å²", "methods_and_checks": ["The binary-encounter-Bethe (BEB) model, on PySCF's Hartree–Fock orbitals with its threshold moved to DFT's ionisation energy, or on G₀W₀'s levels from ωB97X-D3(BJ). Both have core potentials beyond Ne. On 1 measured peak cross section of a transition metal's compound, BEB on Hartree–Fock's levels is off by 0.30 Å² (2.0%), but that is too few to judge."], "members": [{"member": "WH2", "BEB on Hartree–Fock's levels": 7.44, "BEB on G₀W₀'s levels": 8.04}, {"member": "WCpH2", "note": "The methods disagree on the spin of WCpH2: the doublet is lower in B2GP-PLYP-D3(BJ), by up to 0.05 eV. The relaxed WCpH2 is taken as the quartet in every method. ", "BEB on Hartree–Fock's levels": 16.5, "BEB on G₀W₀'s levels": 18.9}, {"member": "WCp2H2", "BEB on Hartree–Fock's levels": 28.6, "BEB on G₀W₀'s levels": 32.8}], "agreement": {"BEB on G₀W₀'s levels against BEB on Hartree–Fock's levels": {"on_each_member's_sign": {"agree": 3, "disagree": 0}, "on_each_pair's_order": {"agree": 3, "disagree": 0}, "mean_difference": 2.4, "mean_absolute_difference_as_percent_of_the_mean_size": 13.7, "mean_absolute_difference_in_changes_between_members_as_percent_of_their_mean_size": 17.0}}}, {"quantity": "the mean static electronic polarisability, in Å³", "methods_and_checks": ["ωB97M-V without its VV10 term, in PySCF, with all electrons in x2c-TZVPPall and diffuse functions. The polarisability is the electronic part alone, from the dipole in small static fields. The check that follows covers only the members that are marked as within it. On 16 measured polarisabilities (of hydrides, halides, three metallocenes and OsO4), ωB97M-V is off by a mean of 0.31 Å³ (3.6%), which passes the limit of 6% that was set beforehand, as do its trends."], "members": [{"member": "WH2", "ωB97M-V": 8.4}, {"member": "WCpH2", "note": "The methods disagree on the spin of WCpH2: the doublet is lower in B2GP-PLYP-D3(BJ), by up to 0.05 eV. The relaxed WCpH2 is taken as the quartet in every method. ", "ωB97M-V": 14.3}, {"member": "WCp2H2", "ωB97M-V": 20.7}]}]}